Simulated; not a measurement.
{"formula": "MnAlF5", "space_group": "Cmcm", "property": "infrared spectrum", "method": {"name": "r²SCAN+U (U = 1.7 eV on Mn), from the harmonic vibrations at Γ and the Born charges, with those charges from Berry phases, and with the electronic permittivity in HSE06", "program": "dft", "known_error": "In our tests of r²SCAN on 200 measured infrared and Raman lines of 41 crystals, half of the frequencies were within 1.6% and nine in ten within 7%, soft ones worst, but no intensity was compared with a measurement; none of those tests was on a magnet."}, "notes": ["In our tests HSE06's electronic permittivity was 5% below the measured one in MnO, and 7 to 25% below PBEsol+U's in four oxides.", "By symmetry, the optical modes are 6Ag + 4B1g + 2B2g + 6B3g, seen in Raman spectra alone; 7B1u + 7B2u + 4B3u, seen in infrared spectra alone; and 3Au, seen in neither.", "The magnetic order has less symmetry than the atoms, and the modes are averaged over its domains, so any splitting that it causes is left out.", "The lines are at their harmonic, transverse frequencies. Stability away from Γ wasn't calculated. Intensities are areas, averaged over directions and for a mole of the formula as it's written. A relative one has the largest as 100, and is null where symmetry forbids the line. Brackets give the direction of the field that is absorbed. Only the main shares of the kinetic energy are given. A line with no motion named may still stretch bonds.", "The remaining notes are on the crystal's structure and ground state.", "In our tests on five chlorides and bromides, the gap in r²SCAN with a U was up to 1.5 eV too narrow. We have tested no fluoride, whose gap may be several eV too narrow.", "r²SCAN+U can choose the wrong magnetic order, or give one to a crystal that really has none."], "caution": "Some of these results are doubtful; see the notes after them.", "structure": {"cell": {"a": 3.59, "b": 9.897, "c": 9.52}, "sites": [["Mn", "4a", 0, 0, 0], ["Al", "4c", 0, 0.2952, 0.25], ["F", "4c", 0, 0.8079, 0.25], ["F", "8f", 0, 0.1712, 0.1165], ["F", "8f", 0, 0.4279, 0.1154]], "relaxed_in": "r²SCAN+U (U = 1.7 eV on Mn)", "starting_structure": "a measured one from the Crystallography Open Database"}, "values": {"infrared_active_lines": 18, "strongest_line_cm-1": 619, "its_intensity_km_per_mol": 458, "total_intensity_km_per_mol": 2268, "highest_polar_longitudinal_frequency_cm-1": 759, "lines": [{"frequency_cm-1": 48, "symmetry": "B3g", "relative_intensity": null, "raman_active": true, "kinetic_energy": "F 97%"}, {"frequency_cm-1": 64, "symmetry": "B1u (∥ c)", "relative_intensity": 2, "raman_active": false, "kinetic_energy": "F 93%"}, {"frequency_cm-1": 101, "symmetry": "B1g", "relative_intensity": null, "raman_active": true, "kinetic_energy": "F 75%, Al 25%"}, {"frequency_cm-1": 103, "symmetry": "Au", "relative_intensity": null, "raman_active": false, "kinetic_energy": "Mn 91%"}, {"frequency_cm-1": 133, "symmetry": "B3u (∥ a)", "relative_intensity": 24, "raman_active": false, "kinetic_energy": "Mn 60%, F 34%"}, {"frequency_cm-1": 147, "symmetry": "Ag", "relative_intensity": null, "raman_active": true, "kinetic_energy": "F 87%"}, {"frequency_cm-1": 151, "symmetry": "B1u (∥ c)", "relative_intensity": 23, "raman_active": false, "kinetic_energy": "Mn 74%, F 25%"}, {"frequency_cm-1": 176, "symmetry": "B2u (∥ b)", "relative_intensity": 16, "raman_active": false, "kinetic_energy": "Mn 80%, F 20%"}, {"frequency_cm-1": 178, "symmetry": "Au", "relative_intensity": null, "raman_active": false, "kinetic_energy": "F 100%"}, {"frequency_cm-1": 184, "symmetry": "B2g", "relative_intensity": null, "raman_active": true, "kinetic_energy": "F 100%"}, {"frequency_cm-1": 185, "symmetry": "B3g", "relative_intensity": null, "raman_active": true, "kinetic_energy": "F 81%, Al 19%"}, {"frequency_cm-1": 209, "symmetry": "Ag", "relative_intensity": null, "raman_active": true, "kinetic_energy": "F 99%"}, {"frequency_cm-1": 213, "symmetry": "B2u (∥ b)", "relative_intensity": 0, "raman_active": false, "kinetic_energy": "F 96%"}, {"frequency_cm-1": 224, "symmetry": "B1u (∥ c)", "relative_intensity": 6, "raman_active": false, "kinetic_energy": "F 94%"}, {"frequency_cm-1": 227, "symmetry": "B3g", "relative_intensity": null, "raman_active": true, "kinetic_energy": "F 100%"}, {"frequency_cm-1": 233, "symmetry": "B1g", "relative_intensity": null, "raman_active": true, "kinetic_energy": "F 92%"}, {"frequency_cm-1": 241, "symmetry": "B1u (∥ c)", "relative_intensity": 15, "raman_active": false, "kinetic_energy": "Mn 63%, F 37%"}, {"frequency_cm-1": 256, "symmetry": "B3u (∥ a)", "relative_intensity": 0, "raman_active": false, "kinetic_energy": "F 76%, Al 16%"}, {"frequency_cm-1": 260, "symmetry": "B2u (∥ b)", "relative_intensity": 30, "raman_active": false, "kinetic_energy": "Mn 55%, F 44%"}, {"frequency_cm-1": 276, "symmetry": "B2g", "relative_intensity": null, "raman_active": true, "kinetic_energy": "F 100%"}, {"frequency_cm-1": 297, "symmetry": "Au", "relative_intensity": null, "raman_active": false, "kinetic_energy": "F 91%"}, {"frequency_cm-1": 314, "symmetry": "Ag", "relative_intensity": null, "raman_active": true, "kinetic_energy": "F 99%"}, {"frequency_cm-1": 317, "symmetry": "B2u (∥ b)", "relative_intensity": 0, "raman_active": false, "kinetic_energy": "F 90%"}, {"frequency_cm-1": 345, "symmetry": "B1g", "relative_intensity": null, "raman_active": true, "kinetic_energy": "F 57%, Al 43%"}, {"frequency_cm-1": 348, "symmetry": "B3u (∥ a)", "relative_intensity": 83, "raman_active": false, "kinetic_energy": "F 60%, Al 38%"}, {"frequency_cm-1": 387, "symmetry": "B1u (∥ c)", "relative_intensity": 0, "raman_active": false, "kinetic_energy": "F 95%"}, {"frequency_cm-1": 398, "symmetry": "Ag", "relative_intensity": null, "raman_active": true, "kinetic_energy": "F 65%, Al 35%"}, {"frequency_cm-1": 415, "symmetry": "B2u (∥ b)", "relative_intensity": 0, "raman_active": false, "kinetic_energy": "F 62%, Al 26%"}, {"frequency_cm-1": 424, "symmetry": "B3g", "relative_intensity": null, "raman_active": true, "kinetic_energy": "F 100%", "motion": "stretches Al–F"}, {"frequency_cm-1": 431, "symmetry": "B3g", "relative_intensity": null, "raman_active": true, "kinetic_energy": "F 74%, Al 26%"}, {"frequency_cm-1": 444, "symmetry": "B1u (∥ c)", "relative_intensity": 14, "raman_active": false, "kinetic_energy": "Al 43%, F 41%, Mn 17%"}, {"frequency_cm-1": 526, "symmetry": "B2u (∥ b)", "relative_intensity": 44, "raman_active": false, "kinetic_energy": "F 58%, Al 37%", "motion": "stretches Al–F"}, {"frequency_cm-1": 552, "symmetry": "Ag", "relative_intensity": null, "raman_active": true, "kinetic_energy": "F 71%, Al 29%", "motion": "stretches Al–F"}, {"frequency_cm-1": 619, "symmetry": "B1u (∥ c)", "relative_intensity": 100, "raman_active": false, "kinetic_energy": "F 61%, Al 38%", "motion": "stretches Al–F"}, {"frequency_cm-1": 629, "symmetry": "Ag", "relative_intensity": null, "raman_active": true, "kinetic_energy": "F 80%, Al 20%", "motion": "stretches Al–F"}, {"frequency_cm-1": 651, "symmetry": "B2u (∥ b)", "relative_intensity": 77, "raman_active": false, "kinetic_energy": "F 76%, Al 20%", "motion": "stretches Al–F"}, {"frequency_cm-1": 670, "symmetry": "B3u (∥ a)", "relative_intensity": 59, "raman_active": false, "kinetic_energy": "F 76%, Al 24%", "motion": "stretches Al–F"}, {"frequency_cm-1": 670, "symmetry": "B1g", "relative_intensity": null, "raman_active": true, "kinetic_energy": "F 76%, Al 24%", "motion": "stretches Al–F"}, {"frequency_cm-1": 733, "symmetry": "B3g", "relative_intensity": null, "raman_active": true, "kinetic_energy": "Al 52%, F 48%", "motion": "stretches Al–F"}]}, "ground_state": {"method": "r²SCAN+U", "program": "dft", "energy_above_hull_meV_per_atom": 12, "magnetic_order": "antiferromagnetic"}, "notes_on_the_results": {"notes": ["The second strongest line, at 348 cm⁻¹, is 83% as strong as the strongest, so a small error could make them change places.", "The Born charges, as means over directions and each element's atoms, are 2.34 for Mn, 3.01 for Al and −1.07 for F."]}, "run_times": {"this_property": ["r²SCAN+U finite-difference Γ-point phonons with their ground state (28 atoms, 40 k-points, spin-polarised): 19 min on 16 vCPUs (AMD EPYC).", "r²SCAN+U single point with Berry-phase polarisation, 24 runs (28 atoms, 60 k-points, spin-polarised): 53 s to 3.6 min each on 16 vCPUs, summing to 47 min.", "HSE06 single point (28 atoms, 8 k-points, spin-polarised): 26 s on 16 vCPUs (AMD EPYC).", "HSE06 DFPT permittivity and Born charges with their ground state (28 atoms, 8 k-points, spin-polarised): 7.8 min on 16 vCPUs (AMD EPYC).", "Together these used 20 vCPU-hours."]}}